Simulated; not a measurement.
{"formula": "ThPuP2", "space_group": "R-3m", "property": "optical response and colour of a metal", "method": {"name": "r²SCAN", "program": "dft", "known_error": "In our tests on 21 metals, its reflectance near 633 nm missed the measured one by 4 percentage points in the median, but by 19 to 28 in copper, TiN and AuAl₂, and in an earlier test by 38 in VN."}, "notes": ["The spectrum is that of independent particles, without local fields or spin–orbit coupling. The free electrons' damping isn't calculated, but taken as 0.1 eV. The transitions between bands are smeared by 0.1 eV, and their lifetimes, which would smooth peaks and dips, are left out.", "A reflectance is a flat surface's at normal incidence, and the colour is that of its mirror reflection in daylight. They and ε are means over polarisations. The film is free-standing and has that mean ε, and the sunlight is AM1.5G. The sphere is far smaller than the wavelength, and a value for a range is a mean over photon energy. The dip is the lowest clear local minimum from 390 to 750 nm, and its place is only rough.", "These are the figures of the magnetic order that is given, and can change much with that order. The plasma energy and colour can be far off if the moments are false. Correlation, which makes the electrons of a narrow f band heavier, is left out, so the real plasma energies are probably lower. r²SCAN misplaces the f levels of Pu, so the transitions from or to them are unreliable.", "The remaining notes are on the crystal's structure and ground state.", "A partly filled 5f shell has several states in r²SCAN, and a calculation can end in one that is up to 0.1 eV per atom above the lowest, with another gap and another ranking of the magnetic orders. In our tests, r²SCAN's volumes for metals with moments on plutonium ran from 6% too small to 10% too large.", "The ground state's moments on plutonium are the spins alone, without the orbital moments that spin–orbit coupling brings. The real moments on plutonium, and their order, may be quite different, and in many such metals they vanish.", "DFT can miss strong correlation in the 5f bands of plutonium, so the real states at the Fermi level may be quite different.", "r²SCAN can give a metal moments that are too large, or that the real one lacks, and can choose the wrong order."], "caution": "Some of these results are doubtful; see the notes after them.", "values": {"unscreened_plasma_energy_of_free_electrons_eV": null, "polarisation_of_plasmon_and_onset": "none, as they are those of the mean ε", "lowest_plasmon_eV": null, "interband_onset_eV": null, "reflectance_percent": {"450 nm": 33, "550 nm": 33, "633 nm": 29, "650 nm": 30}, "permittivity_at_633_nm": {"ε1": 4.4, "ε2": 6.6}, "dip_in_reflectance": {"wavelength_nm": 620, "reflectance_percent": 29}, "interband_ε2": {"0.5 eV": 13, "0.75 eV": 46, "1 eV": 40, "1.25 eV": 19, "1.5 eV": 12, "2 eV": 6.6, "3 eV": 7.9, "5 eV": 9.5}, "colour_CIELAB": {"L*": 64, "a*": -4, "b*": -1, "C*": 4}, "sunlight_absorbed_by_an_opaque_piece_percent": 56, "daylight_through_a_10_nm_film_percent": 46, "width_of_hyperbolic_range_eV": 0.0, "absorption_of_a_small_sphere_in_water_um2_per_um3": {"400 to 700 nm": 14, "700 to 1350 nm": 9.1}, "mean_interband_ε2_from_800_to_2500_nm": 29}, "structure": {"cell": {"a": 4.109, "c": 20.099}, "sites": [["Th", "3a", 0, 0, 0], ["Pu", "3b", 0, 0, 0.5], ["P", "6c", 0, 0, 0.2487]], "relaxed_in": "r²SCAN", "starting_structure": "a calculated one from the Alexandria database"}, "ground_state": {"method": "r²SCAN", "program": "dft", "energy_above_hull_meV_per_atom": 0, "magnetic_order": "antiferromagnetic"}, "notes_on_the_results": {"notes": ["In this method it is a semimetal, whose few free carriers depend on how the Fermi level is smeared. Their plasma energy comes out about 1.2 eV, which is too rough to count as a value, and the plasmon gets none either.", "Up to 8 eV, the mean ε₂ of the transitions between bands has local peaks of 58 at 0.9 eV, 12 at 4.4 eV and 9.5 at 7.1 eV. It is already over 1 at 0.3 eV, the lowest energy that is looked at, so no onset is given.", "At 633 nm, depending on the polarisation, it reflects 28% across c and 31% along c, a contrast of 2 points by the unrounded values.", "Between 0.5 and 5 eV, a small sphere of it in water absorbs with its most prominent peak at 1.76 eV, where its cross-section for each volume is 17 μm² per μm³ and ε is 0.57 + 8.6i for the polarisation that absorbs most. By 5 eV that cross-section has risen further, to 47. The sphere's plasmon needs ε₁ near −3.5 and a small ε₂.", "From 5.10 eV to 5.37 eV, ε₁ is negative for one polarisation and positive for another, and that is the widest of several such stretches. But to count as hyperbolic it has to be larger in size than ε₂ in both, and no such range is 0.05 eV wide. Within that stretch it comes nearest at 5.20 eV, where ε is 1.1 + 7.3i across c and −0.72 + 9.1i along c."]}, "run_times": {"this_property": ["r²SCAN single point with independent-particle optics (8 atoms, 432 k-points, 103 empty bands, k·p interpolation between the k-points, spin-polarised): 65 min on 4 vCPUs (Intel Xeon)."]}}